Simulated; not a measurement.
{"formula": "Na4Sc3NpSe8", "space_group": "R-3m", "property": "electric field gradients and quadrupole couplings", "method": {"name": "r²SCAN", "program": "dft", "known_error": "In our tests on 74 crystals, none a known magnet or with a U, 83 quadrupole couplings lay typically 10% from the measured ones, but small ones can be far off, and in four salts with nearly degenerate d orbitals Fe's Mössbauer splittings were mostly 1.6 to 3 times too large."}, "notes": ["The gradients are for atoms at rest. Vzz is the tensor's principal value of largest size. A coupling is the size of eQVzz/h, for the isotope's tabulated quadrupole moment Q (Stone, IAEA, INDC(NDS)-0833, 2021). A site's number counts its element's sites in the structure's order.", "Spin–orbit coupling is left out, which can move the gradients at and beside Np. In our tests it moved some heavy elements' by next to nothing, and Bi's in Bi₂Se₃ by over half.", "The remaining notes are on the crystal's structure and ground state.", "A partly filled 5f shell has several states in r²SCAN, and a calculation can end in one that is up to 0.1 eV per atom above the lowest, with another gap and another ranking of the magnetic orders.", "The ground state's moments on neptunium are the spins alone, without the orbital moments that spin–orbit coupling brings. The real moments on neptunium, and their order, may be quite different, or they may vanish.", "r²SCAN puts the filled 5f levels of neptunium too high and the empty ones too low, so the real gap may be much wider than r²SCAN's.", "With spin–orbit coupling a gap in r²SCAN is usually too narrow, so it needn't be nearer the real one than the gap without.", "r²SCAN can choose the wrong magnetic order, or give one to a crystal that really has none."], "caution": "Some of these results are doubtful; see the notes after them.", "values": {"sites": {"Na1": {"Vzz_1e21_V_per_m2": -0.28, "asymmetry": 0.13, "Vzz_axis": "along c", "isotope": "23Na", "quadrupole_coupling_size_MHz": 0.709, "highest_NQR_line_MHz": 0.356}, "Na2": {"Vzz_1e21_V_per_m2": -0.183, "asymmetry": 0.23, "isotope": "23Na", "quadrupole_coupling_size_MHz": 0.459, "highest_NQR_line_MHz": 0.232}, "Sc": {"Vzz_1e21_V_per_m2": -0.59, "asymmetry": 0.89, "isotope": "45Sc", "quadrupole_coupling_size_MHz": 3.13, "highest_NQR_line_MHz": 0.614}, "Np": {"Vzz_1e21_V_per_m2": null}, "Se1": {"Vzz_1e21_V_per_m2": -1.51, "asymmetry": 0.03}, "Se2": {"Vzz_1e21_V_per_m2": -6.52, "asymmetry": 0.27}}}, "structure": {"cell": {"a": 8.03, "c": 20.691}, "sites": [["Na", "3a", 0, 0, 0], ["Na", "9e", 0.5, 0, 0], ["Sc", "9d", 0.5, 0, 0.5], ["Np", "3b", 0, 0, 0.5], ["Se", "6c", 0, 0, 0.2393], ["Se", "18h", 0.1586, 0.8414, 0.0916]], "relaxed_in": "r²SCAN", "starting_structure": "a calculated one from the Alexandria database"}, "ground_state": {"method": "r²SCAN", "program": "dft", "energy_above_hull_meV_per_atom": 18, "magnetic_order": "antiferromagnetic"}, "notes_on_the_results": {"notes": ["In 10²¹ V/m², Vzz comes out as +8.78 (asymmetry 0.37) at Np. That isn't given as a value, since the f shell may be partly filled, and this calculation can't be relied on for which of its orbitals are filled.", "The gradients are those of the magnetic state, whose order, uneven filling of the orbitals or slight distortion can give a site a gradient or an asymmetry that the structure's symmetry forbids. Where it makes a site's atoms differ, the largest is given. Vzz runs from −0.59 to −0.54 at Sc and from −6.52 to −5.89 at Se2. An NQR line leaves out the hyperfine field of that order, which would split it.", "Where the asymmetry is near 1, Vzz's sign and axis say little.", "The remaining notes are on the crystal's structure and ground state.", "The ground state's band edges weren't searched for again with spin–orbit coupling, so its gap with that may be too wide."]}, "run_times": {"this_property": ["r²SCAN single point with electric field gradients (32 atoms, 64 k-points, spin-polarised): 12 min on 16 vCPUs (Intel Xeon)."]}}